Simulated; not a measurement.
{"formula": "CdOH", "space_group": "C2/m", "property": "one free layer's structure and bands, and the energy to peel it off the crystal", "method": {"name": "r²SCAN+rVV10, with HSE06 for the gap that is marked so", "program": "dft", "known_error": "In our tests its exfoliation energies lay within the wide scatter of measurements for three crystals and 35% under the one measurement for a fourth, the gaps of 11 monolayers were on average a fifth narrower than tunnelling spectra give on a substrate (which itself narrows them), and the ionisation energies of three dichalcogenides were within 0.15 eV of the usual values on a substrate, so that with the narrow gaps their affinities came out 0.4 to 0.6 eV too large, while wide-gap BN's ionisation energy was 1.5 eV too small. Those tests were all without HSE06."}, "notes": ["Here k is in the reciprocal vectors of the layer's cell.", "The layer's values leave out spin–orbit coupling.", "The shortest contact between the crystal's layers is H–H.", "The layer was relaxed with about 14 Å of vacuum between its images, keeping its symmetry, and wasn't tested for distortions or unstable vibrations. Its cell is converged to about 0.3% by its stress, with any steps made between relaxations in fixed cells.", "The space group and the ground state are the bulk crystal's, as are the sizes of the errors in the later notes, though their warnings about the method hold for the layer too.", "The remaining notes are on the crystal's structure and ground state.", "The gap of an oxide of Zn, Cd, In or tetravalent Sn in r²SCAN+rVV10 is often half the real one."], "caution": "Some of these results are doubtful; see the notes after them.", "structure": {"free_layer": {"layer_group_in_its_standard_setting": "c2/m11", "cell": {"a": 3.493, "b": 5.925, "gamma": 107.14}, "columns": ["element", "x", "y", "height_Å"], "atoms": [["Cd", 0.1145, 0.229, -0.202], ["Cd", 0.8855, 0.771, 0.202], ["O", 0.7221, 0.4442, -1.117], ["O", 0.2779, 0.5558, 1.117], ["H", 0.7335, 0.4669, -2.069], ["H", 0.2665, 0.5331, 2.069]], "relaxed_in": "r²SCAN+rVV10"}, "bulk_crystal": {"cell": {"a": 11.684, "b": 3.547, "c": 4.276, "beta": 115.49}, "sites": [["Cd", "4i", 0.1027, 0, 0.2986], ["O", "4i", 0.3071, 0, 0.3416], ["H", "4i", 0.3209, 0, 0.1347]], "relaxed_in": "r²SCAN+rVV10", "starting_structure": "a calculated one from the Alexandria database"}}, "values": {"exfoliation_energy_meV_per_Å2": 27.2, "exfoliation_energy_meV_per_atom": 90, "layer_band_gap_eV": 1.63, "layer_gap_is_direct": false, "layer_least_direct_gap_eV": 2.66, "layer_valence_top_at": "a point near k = (0.54, −0.27)", "layer_conduction_bottom_at": "k = (0, 0.5)", "layer_band_gap_hse06_eV": 2.01, "layer_ionisation_energy_eV": 3.48, "layer_electron_affinity_eV": 1.85, "layer_magnetic_order": "none", "layer_thickness_between_outermost_nuclei_Å": 4.14, "layer_strain_when_freed_percent": {"least": -1.5, "greatest": 1.8}, "layer_spacing_in_the_crystal_Å": 4.06, "shortest_contact_between_layers_Å": 2.36}, "ground_state": {"method": "r²SCAN+rVV10", "program": "dft", "energy_above_hull_meV_per_atom": 72, "magnetic_order": "none"}, "notes_on_the_results": {"notes": ["In our tests on Mg(OH)₂ and LiOH, two hydroxides whose layers, like these, form no hydrogen bonds, r²SCAN+rVV10 gave about twice the RPA's exfoliation energy.", "Where the edges lie is less sure than the gap, since other valleys may come close.", "In HSE06, by the DFT code, at the same positions and without spin–orbit coupling, the layer's gap is 2.01 eV, indirect by 1.24 eV. The crystal's gap in HSE06 is 0.99 eV."]}, "run_times": {"this_property": ["r²SCAN+rVV10 single point, 5 runs (6 atoms): from 10 s (28 k-points, cell with vacuum) to 22 s (9×9×9 k-mesh) on 4 vCPUs (Intel Xeon), summing to 85 s.", "r²SCAN+rVV10 single point, 5 runs (6 atoms, 9×9×9 k-mesh): 4 to 17 s each on 16 vCPUs, summing to 54 s.", "r²SCAN+rVV10 relaxation in a fixed cell, 6 runs (6 atoms): from 4 s (81 k-points, cell with vacuum, 7 steps) to 19 s (9×9×9 k-mesh, 6 steps) on 16 vCPUs, summing to 60 s.", "r²SCAN+rVV10 single point with band energies, 3 runs (6 atoms, 28 k-points, cell with vacuum): from 17 s (bands at 55 k-points) to 31 s (bands at 34 k-points) on 4 vCPUs (Intel Xeon), summing to 76 s.", "HSE06 single point with band energies, 2 runs (6 atoms, bands at 3 k-points): 13 s (243 k-points) and 20 s (40 k-points, cell with vacuum) on 16 vCPUs (Intel Xeon).", "Together these used 50 vCPU-minutes."]}}